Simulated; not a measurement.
{"formula": "DyPt2Si2", "space_group": "P4/nmm", "property": "Bader charges", "method": {"name": "r²SCAN, with Bader's analysis of the density", "program": "our DFT code", "known_error": "In our tests on ten compounds of lanthanides with 4f in the core, our DFT code's charge on the lanthanide was 0.03 to 0.08 e higher than VASP's, and no other element's differed by more."}, "notes": ["Sites are numbered by element in the order of the structure's list, and are given only where an element's atoms differ by 0.05 e or more.", "A Bader charge is not an oxidation state: in a salt it's usually smaller, and in an alloy it also counts how the atoms share the space.", "Our own script averages the atoms' charges, and gives any maximum of the density on a bond between two like atoms of a non-metal or metalloid to those atoms.", "Electrons between the atoms, as in an electride, count as an atom's unless the density has a maximum there.", "The values leave out spin–orbit coupling.", "The remaining notes are on the crystal's structure and ground state.", "Dy is calculated as trivalent, with its 4f electrons held in the core, so their moment and levels are left out. Its PAW file is pslibrary's, regenerated with an added f projector that was set by agreement with VASP.", "The ground state's values with spin–orbit coupling are our DFT code's without it, plus the changes that VASP finds in r²SCAN, since our DFT code can't add it with our PAW files that hold 4f electrons in the core."], "structure": {"origin_choice": 2, "cell": {"a": 4.164, "c": 9.848}, "sites": [["Dy", "2c", 0.25, 0.25, 0.253], ["Pt", "2a", 0.75, 0.25, 0], ["Pt", "2c", 0.25, 0.25, 0.6245], ["Si", "2b", 0.75, 0.25, 0.5], ["Si", "2c", 0.25, 0.25, 0.866]], "relaxed_in": "r²SCAN", "starting_structure": "a calculated one from the Materials Project"}, "values": {"mean_charges_e": {"Dy": 1.73, "Pt": -1.86, "Si": 1.0}, "charges_of_unlike_sites_e": {"Pt1": -1.34, "Pt2": -2.38, "Si1": 1.1, "Si2": 0.89}, "mean_basin_volumes_Å3": {"Dy": 15.8, "Pt": 23.5, "Si": 11.3}}, "ground_state": {"method": "r²SCAN", "program": "our DFT code", "energy_above_hull_meV_per_atom": 0, "magnetic_order_without_4f_moments": "none"}, "run_times": {"this_property": ["Our DFT code, r²SCAN single point with Bader charges (10 atoms, 576 k-points): 41 s on 4 vCPUs (AMD EPYC)."]}}